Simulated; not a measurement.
{"series": "Loss of OiPr from Al(OiPr)Z2 as a radical, in the gas", "what_changes": "the ligand Z, which stays", "about": "These values are gathered from the members' own records, and the series may have further members that aren't given here. A pair of members is compared in the methods that have both. The methods disagree on it if two put it in opposite orders, each by more than any stated margin, and it's otherwise too close to tell if one is within that margin. Signs are counted likewise. A percentage is null where the mean size is within the margin. Agreement between methods doesn't show that they're right.", "quantities": [{"quantity": "the reaction's enthalpy at 298 K, in kJ/mol", "methods_and_checks": ["Single points, in Gaussian bases, on PBE0-D3(BJ) structures, with shared vibrational and spin–orbit terms. CCSD(T) is in a triple-zeta basis, with MP2's correction to quadruple zeta. A member may never have been made. The check that follows covers only the members that are marked as within it. On 36 measured main-group bond enthalpies (nearly all to H, halogens or alkyls, and none of them to Ga or In), ωB97M-V is off by a mean of 10 kJ/mol (3.1%), and passes the marks that were set beforehand."], "members": [{"member": "AlH2(OiPr) (Z = H)", "ωB97M-V": 492.9, "PBE0-D3(BJ)": 461.3, "r²SCAN-D4": 461.2, "ωB97M(2)": 493.4, "CCSD(T)": 495.3}, {"member": "AlMe2(OiPr) (Z = Me)", "ωB97M-V": 499.0, "PBE0-D3(BJ)": 465.8, "r²SCAN-D4": 466.0, "ωB97M(2)": 498.6, "CCSD(T)": 501.3}, {"member": "AlCl2(OiPr) (Z = Cl)", "ωB97M-V": 480.1, "PBE0-D3(BJ)": 449.6, "r²SCAN-D4": 448.8, "ωB97M(2)": 478.5, "CCSD(T)": 485.2}, {"member": "Al(NMe2)2(OiPr) (Z = NMe2, dimethylamido)", "ωB97M-V": 495.8, "PBE0-D3(BJ)": 459.4, "r²SCAN-D4": 455.6, "ωB97M(2)": 487.6, "CCSD(T)": 492.6}, {"member": "Al(OiPr)3 (Z = OiPr, isopropoxo)", "ωB97M-V": 494.5, "PBE0-D3(BJ)": 459.5, "r²SCAN-D4": 458.1, "ωB97M(2)": 485.6, "CCSD(T)": 493.3}], "agreement": {"margin": 4.0, "all methods": {"on_each_member's_sign": {"agree": 5, "disagree": 0}, "on_each_pair's_order": {"agree": 6, "disagree": 0, "too_close_to_tell": 4}}, "PBE0-D3(BJ) against ωB97M-V": {"on_each_member's_sign": {"agree": 5, "disagree": 0}, "on_each_pair's_order": {"agree": 6, "disagree": 0, "too_close_to_tell": 4}, "mean_difference": -33.3, "mean_absolute_difference_as_percent_of_the_mean_size": 6.8, "mean_absolute_difference_in_changes_between_members_as_percent_of_their_mean_size": 37.3}, "r²SCAN-D4 against ωB97M-V": {"on_each_member's_sign": {"agree": 5, "disagree": 0}, "on_each_pair's_order": {"agree": 6, "disagree": 0, "too_close_to_tell": 4}, "mean_difference": -34.5, "mean_absolute_difference_as_percent_of_the_mean_size": 7.0, "mean_absolute_difference_in_changes_between_members_as_percent_of_their_mean_size": 55.3}, "ωB97M(2) against ωB97M-V": {"on_each_member's_sign": {"agree": 5, "disagree": 0}, "on_each_pair's_order": {"agree": 6, "disagree": 0, "too_close_to_tell": 4}, "mean_difference": -3.72, "mean_absolute_difference_as_percent_of_the_mean_size": 0.8, "mean_absolute_difference_in_changes_between_members_as_percent_of_their_mean_size": 65.4}, "CCSD(T) against ωB97M-V": {"on_each_member's_sign": {"agree": 5, "disagree": 0}, "on_each_pair's_order": {"agree": 6, "disagree": 0, "too_close_to_tell": 4}, "mean_difference": 1.08, "mean_absolute_difference_as_percent_of_the_mean_size": 0.6, "mean_absolute_difference_in_changes_between_members_as_percent_of_their_mean_size": 49.6}}}, {"quantity": "the length of the bond that breaks, in Å", "methods_and_checks": ["Relaxed in PBE0-D3(BJ), in the DFT code. On 33 measured gas-phase bond lengths, PBE0-D3(BJ) is off by a mean of 0.009 Å (0.5%), and passes the marks that were set beforehand."], "members": [{"member": "AlH2(OiPr) (Z = H)", "PBE0-D3(BJ)": 1.687}, {"member": "AlMe2(OiPr) (Z = Me)", "PBE0-D3(BJ)": 1.697}, {"member": "AlCl2(OiPr) (Z = Cl)", "PBE0-D3(BJ)": 1.663}, {"member": "Al(NMe2)2(OiPr) (Z = NMe2, dimethylamido)", "PBE0-D3(BJ)": 1.69}, {"member": "Al(OiPr)3 (Z = OiPr, isopropoxo)", "PBE0-D3(BJ)": 1.684}]}]}